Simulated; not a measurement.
{"formula": "Sc4Cu3In", "space_group": "R-3m", "property": "optical response and colour of a metal", "method": {"name": "r²SCAN", "program": "dft", "known_error": "In our tests on 21 metals, its reflectance near 633 nm missed the measured one by 4 percentage points in the median, but by 19 to 28 in copper, TiN and AuAl₂, and in an earlier test by 38 in VN."}, "notes": ["The spectrum is that of independent particles, without local fields or spin–orbit coupling. The free electrons' damping isn't calculated, but taken as 0.1 eV. The transitions between bands are smeared by 0.1 eV, and their lifetimes, which would smooth peaks and dips, are left out.", "A reflectance is a flat surface's at normal incidence, and the colour is that of its mirror reflection in daylight. They and ε are means over polarisations. The film is free-standing and has that mean ε, and the sunlight is AM1.5G. The sphere is far smaller than the wavelength, and a value for a range is a mean over photon energy.", "r²SCAN puts the filled d bands of Cu too high, so any transitions from them begin too low, in a true metal by some tenths of an eV.", "The lowest plasmon is taken as the first energy at which ε₁ rises through zero with an ε₂ under 2, or under 5 if that zero is sharp. The strongest peak of energy loss can lie far higher. Over 8 eV ε₁ often grazes zero, so the plasmon can be many eV wide, and another zero could have counted. Its energy hasn't been tested against measurement."], "values": {"unscreened_plasma_energy_of_free_electrons_eV": 4.49, "polarisation_of_plasmon_and_onset": "none, as they are those of the mean ε", "lowest_plasmon_eV": 12.92, "interband_onset_eV": null, "reflectance_percent": {"450 nm": 42, "550 nm": 39, "633 nm": 42, "650 nm": 43}, "permittivity_at_633_nm": {"ε1": 0.95, "ε2": 11}, "interband_ε2": {"0.5 eV": 32, "0.75 eV": 12, "1 eV": 8.3, "1.25 eV": 11, "1.5 eV": 11, "2 eV": 11, "3 eV": 9.5, "5 eV": 10}, "colour_CIELAB": {"L*": 69, "a*": 3, "b*": -2, "C*": 4}, "sunlight_absorbed_by_an_opaque_piece_percent": 48, "daylight_through_a_10_nm_film_percent": 39, "width_of_hyperbolic_range_eV": 0.0, "absorption_of_a_small_sphere_in_water_um2_per_um3": {"400 to 700 nm": 20, "700 to 1350 nm": 11}, "mean_interband_ε2_from_800_to_2500_nm": 12}, "structure": {"cell": {"a": 4.703, "c": 22.98}, "sites": [["Sc", "6c", 0, 0, 0.1168], ["Sc", "6c", 0, 0, 0.3684], ["Cu", "3a", 0, 0, 0], ["Cu", "6c", 0, 0, 0.2459], ["In", "3b", 0, 0, 0.5]], "relaxed_in": "r²SCAN", "starting_structure": "a calculated one from the Alexandria database"}, "ground_state": {"method": "r²SCAN", "program": "dft", "energy_above_hull_meV_per_atom": 38, "magnetic_order": "none"}, "notes_on_the_results": {"notes": ["The free electrons' plasma energy is 4.49 eV (4.5 across c and 4.4 along c). The mean ε₁ first rises through zero at 1.64 eV, but with an ε₂ of 11 that is too damped to count as a plasmon. The lowest zero that is sharp, or has little loss, is the plasmon at 12.92 eV.", "Up to 8 eV, the mean ε₂ of the transitions between bands has a local peak of 12 at 2.6 eV. It is already over 1 at 0.3 eV, the lowest energy that is looked at, so no onset is given. A clear window, in which it stays under 1 just above the plasmon, is looked for only where the plasmon lies under 5 eV.", "The absorption of a small sphere of it in water has no strong, clear peak between 0.5 and 5 eV, but rises to 46 μm² per μm³ by 5 eV. The sphere's plasmon needs ε₁ near −3.5 and a small ε₂.", "From 1.54 eV to 1.71 eV, ε₁ is negative for one polarisation and positive for another, and that is the widest of several such stretches. But to count as hyperbolic it has to be larger in size than ε₂ in both, and no such range is 0.05 eV wide. Within that stretch it comes nearest at 1.62 eV, where ε is −0.92 + 11i across c and 1.0 + 11i along c."]}, "run_times": {"this_property": ["r²SCAN single point with independent-particle optics (8 atoms, 500 k-points, 122 bands, k·p interpolation between the k-points): 1.8 min on 4 vCPUs (Intel Xeon)."]}}